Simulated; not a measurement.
{"series": "Li through monolayer 1H-MoS₂ with one S vacancy in the upper face, under biaxial tension", "what_changes": "the strain", "about": "These values are gathered from the members' own records, and the series may have further members that aren't given here. A pair of members is compared in the methods that have both. The methods disagree on it if two put it in opposite orders, each by more than any stated margin, and it's otherwise too close to tell if one is within that margin. Signs are counted likewise. A percentage is null where the mean size is within the margin. Agreement between methods doesn't show that they're right.", "quantities": [{"quantity": "the barrier for one neutral atom to pass through, from where it lands on the upper face (0 where it falls into the opening; a low one can hide a deep trap, as it leaves out the energy to get away), in eV", "methods_and_checks": ["Plane-wave PAW DFT in our DFT code, on a neutral, free-standing sheet. r²SCAN+rVV10 (in TaS₂ and NbS₂, rev-vdW-DF2) relaxed the minima and paths, which the learned potential PET-MAD-S 1.6 proposed, and the other functionals are single points at its structures. The barriers are unchecked, as we found no measured one for a metal's passage through a known opening. Against related measurements, mostly on supported sheets or bulk crystals, r²SCAN+rVV10 missed two of our marks. Taking a top under the free atom's energy plus 0.3 eV as passable, it gave 4 of 5 reported outcomes (3 of them inferred with DFT's help), but not the only one that was blocked, Au at bilayer silica. For K on graphene it gave a binding 46% (0.46 eV) stronger, and a height just over 7% lower, than those on graphite, against marks of 25% and 7%. It met our marks on 6 bond lengths in graphene's holes (1.2% off on average; 4 are EXAFS fits of N-doped carbon powders) and on adatoms' sites and magnetism (5 of 6 right, but not Co's site). The search can miss a lower path or minimum. A second one, with other random starts and twice the effort, moved 5 of 58 random cases' barriers by over 0.1 eV: one down by 0.4 eV (53%), and four up by 8 to 14%. Another learned potential led DFT to a barrier over 0.1 eV lower in 2 of 27 (by 4 to 5%), and to such a deeper minimum in 1 of 28 (by 7% of its binding). Cells about twice as large moved 10 barriers by 0.05 eV on average (1.5% of their mean, but 45% of the smallest), and their binding energies by up to 7%, though the cases that depend most on the k-mesh weren't among them. In 4 cases VASP, on the same structures, differed by up to 0.02 eV in the barrier (at most 8%) and up to 0.13 eV in the binding energy (29% of that one)."], "members": [{"member": "0%", "note": "In r²SCAN+rVV10 the cell's moment is 1 μB at the upper landing and 3 at the top, so the barrier assumes that the spin changes freely on the way.", "r²SCAN+rVV10": 4.92, "HSE06+rVV10": 4.69, "rev-vdW-DF2": 5.05, "RPBE": 5.06}, {"member": "2%", "note": "In r²SCAN+rVV10 the cell's moment is 1 μB at the upper landing and 3 at the top, so the barrier assumes that the spin changes freely on the way.", "r²SCAN+rVV10": 4.18, "HSE06+rVV10": 3.88, "rev-vdW-DF2": 4.36, "RPBE": 4.36}, {"member": "4%", "note": "In r²SCAN+rVV10 the cell's moment is 1 μB at the upper landing and 3 at the top, so the barrier assumes that the spin changes freely on the way.", "r²SCAN+rVV10": 3.38, "HSE06+rVV10": 2.95, "rev-vdW-DF2": 3.69, "RPBE": 3.69}, {"member": "6%", "r²SCAN+rVV10": 1.91, "HSE06+rVV10": 1.08, "rev-vdW-DF2": 2.21, "RPBE": 2.37}], "agreement": {"margin": 0.1, "all methods": {"on_each_member's_sign": {"agree": 4, "disagree": 0}, "on_each_pair's_order": {"agree": 6, "disagree": 0}}, "HSE06+rVV10 against r²SCAN+rVV10": {"on_each_member's_sign": {"agree": 4, "disagree": 0}, "on_each_pair's_order": {"agree": 6, "disagree": 0}, "mean_difference": -0.447, "mean_absolute_difference_as_percent_of_the_mean_size": 12.4, "mean_absolute_difference_in_changes_between_members_as_percent_of_their_mean_size": 19.6}, "rev-vdW-DF2 against r²SCAN+rVV10": {"on_each_member's_sign": {"agree": 4, "disagree": 0}, "on_each_pair's_order": {"agree": 6, "disagree": 0}, "mean_difference": 0.23, "mean_absolute_difference_as_percent_of_the_mean_size": 6.4, "mean_absolute_difference_in_changes_between_members_as_percent_of_their_mean_size": 6.7}, "RPBE against r²SCAN+rVV10": {"on_each_member's_sign": {"agree": 4, "disagree": 0}, "on_each_pair's_order": {"agree": 6, "disagree": 0}, "mean_difference": 0.273, "mean_absolute_difference_as_percent_of_the_mean_size": 7.6, "mean_absolute_difference_in_changes_between_members_as_percent_of_their_mean_size": 11.1}}}, {"quantity": "the atom's binding energy in the deepest minimum that was found at the opening with the sheet's atoms in their places, from the free atom (positive where it binds), in eV", "methods_and_checks": ["Plane-wave PAW DFT in our DFT code, on a neutral, free-standing sheet. r²SCAN+rVV10 (in TaS₂ and NbS₂, rev-vdW-DF2) relaxed the minima and paths, which the learned potential PET-MAD-S 1.6 proposed, and the other functionals are single points at its structures. The barriers are unchecked, as we found no measured one for a metal's passage through a known opening. Against related measurements, mostly on supported sheets or bulk crystals, r²SCAN+rVV10 missed two of our marks. Taking a top under the free atom's energy plus 0.3 eV as passable, it gave 4 of 5 reported outcomes (3 of them inferred with DFT's help), but not the only one that was blocked, Au at bilayer silica. For K on graphene it gave a binding 46% (0.46 eV) stronger, and a height just over 7% lower, than those on graphite, against marks of 25% and 7%. It met our marks on 6 bond lengths in graphene's holes (1.2% off on average; 4 are EXAFS fits of N-doped carbon powders) and on adatoms' sites and magnetism (5 of 6 right, but not Co's site). The search can miss a lower path or minimum. A second one, with other random starts and twice the effort, moved 5 of 58 random cases' barriers by over 0.1 eV: one down by 0.4 eV (53%), and four up by 8 to 14%. Another learned potential led DFT to a barrier over 0.1 eV lower in 2 of 27 (by 4 to 5%), and to such a deeper minimum in 1 of 28 (by 7% of its binding). Cells about twice as large moved 10 barriers by 0.05 eV on average (1.5% of their mean, but 45% of the smallest), and their binding energies by up to 7%, though the cases that depend most on the k-mesh weren't among them. In 4 cases VASP, on the same structures, differed by up to 0.02 eV in the barrier (at most 8%) and up to 0.13 eV in the binding energy (29% of that one)."], "members": [{"member": "0%", "r²SCAN+rVV10": 2.76, "HSE06+rVV10": 2.89, "rev-vdW-DF2": 2.54, "RPBE": 2.3}, {"member": "2%", "r²SCAN+rVV10": 2.87, "HSE06+rVV10": 3.03, "rev-vdW-DF2": 2.62, "RPBE": 2.39}, {"member": "4%", "r²SCAN+rVV10": 3.09, "HSE06+rVV10": 3.38, "rev-vdW-DF2": 2.7, "RPBE": 2.45}, {"member": "6%", "r²SCAN+rVV10": 3.19, "HSE06+rVV10": 3.23, "rev-vdW-DF2": 3.08, "RPBE": 2.87}], "agreement": {"margin": 0.1, "all methods": {"on_each_member's_sign": {"agree": 4, "disagree": 0}, "on_each_pair's_order": {"agree": 3, "disagree": 1, "too_close_to_tell": 2}}, "HSE06+rVV10 against r²SCAN+rVV10": {"on_each_member's_sign": {"agree": 4, "disagree": 0}, "on_each_pair's_order": {"agree": 5, "disagree": 0, "too_close_to_tell": 1}, "mean_difference": 0.155, "mean_absolute_difference_as_percent_of_the_mean_size": 5.2, "mean_absolute_difference_in_changes_between_members_as_percent_of_their_mean_size": 51.7}, "rev-vdW-DF2 against r²SCAN+rVV10": {"on_each_member's_sign": {"agree": 4, "disagree": 0}, "on_each_pair's_order": {"agree": 3, "disagree": 0, "too_close_to_tell": 3}, "mean_difference": -0.242, "mean_absolute_difference_as_percent_of_the_mean_size": 8.1, "mean_absolute_difference_in_changes_between_members_as_percent_of_their_mean_size": 57.6}, "RPBE against r²SCAN+rVV10": {"on_each_member's_sign": {"agree": 4, "disagree": 0}, "on_each_pair's_order": {"agree": 3, "disagree": 0, "too_close_to_tell": 3}, "mean_difference": -0.475, "mean_absolute_difference_as_percent_of_the_mean_size": 16.0, "mean_absolute_difference_in_changes_between_members_as_percent_of_their_mean_size": 64.9}}}]}